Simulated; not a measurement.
{"formula": "Ca2PtP", "space_group": "Amm2", "property": "electric field gradients and quadrupole couplings", "method": {"name": "r²SCAN", "program": "dft", "known_error": "In our tests on 74 crystals, 83 quadrupole couplings of various elements lay typically 10% from the measured ones, and within 25% four times in five, though small ones can be far off."}, "notes": ["The gradients are for atoms at rest. Vzz is the tensor's principal value of largest size. A coupling is the size of eQVzz/h, for the isotope's tabulated quadrupole moment Q (Stone, IAEA, INDC(NDS)-0833, 2021). A site's number counts its element's sites in the structure's order.", "Spin–orbit coupling is left out, which can move the gradients at and beside Pt. In our tests it moved some heavy elements' by next to nothing, and Bi's in Bi₂Se₃ by over half."], "caution": "Some of these results are doubtful; see the notes after them.", "values": {"sites": {"Ca1": {"Vzz_1e21_V_per_m2": 2.13, "asymmetry": 0.65, "Vzz_axis": "along a", "isotope": "43Ca", "quadrupole_coupling_size_MHz": 2.1, "highest_NQR_line_MHz": 0.43}, "Ca2": {"Vzz_1e21_V_per_m2": 1.15, "asymmetry": 0.3, "Vzz_axis": "along c (towards a neighbouring P)", "isotope": "43Ca", "quadrupole_coupling_size_MHz": 1.14, "highest_NQR_line_MHz": 0.241}, "Pt": {"Vzz_1e21_V_per_m2": null}, "P": {"Vzz_1e21_V_per_m2": -4.01, "asymmetry": 0.12}}}, "structure": {"cell": {"a": 4.321, "b": 4.322, "c": 9.824}, "sites": [["Ca", "2a", 0, 0, 0], ["Ca", "2b", 0.5, 0, 0.2896], ["Pt", "2a", 0, 0, 0.6983], ["P", "2b", 0.5, 0, 0.593]], "relaxed_in": "r²SCAN", "starting_structure": "a calculated one from the Alexandria database"}, "ground_state": {"method": "r²SCAN", "program": "dft", "energy_above_hull_meV_per_atom": 114, "magnetic_order": "none"}, "notes_on_the_results": {"notes": ["In 10²¹ V/m², Vzz comes out as −37.1 (asymmetry 0.23) at Pt. That isn't given as a value, since it's what is left of large parts that cancel, on which our codes have disagreed.", "At P, a coarser mesh of k-points may change the gradient by up to a quarter, or by 0.04 × 10²¹ V/m² where it is small."]}, "run_times": {"this_property": ["r²SCAN single point with electric field gradients, 2 runs (4 atoms): 25 s (11,232 k-points) and 25 s (4,500 k-points) on 16 vCPUs."]}}